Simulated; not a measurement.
{"formula": "Ca6Pd2O", "space_group": "P2_1/c", "property": "relaxed structure and formation energy", "method": {"name": "r²SCAN", "program": "dft", "known_error": "On alloys and other crystals with few anions or none in our tests, it missed measured formation enthalpies by 0.05 eV per atom and volumes by 1.5% on average. Its competing phases and elements may have used any of our builds. Put on one zero, their energies agreed within 0.13 meV per atom in nine of ten, but about one magnetic run in fifty ended in another state."}, "notes": ["A learned potential took the relaxation's first steps, and DFT finished it. No distortion of lower symmetry was looked for, except any that an order of spins or orbitals brings, so the crystal may be unstable against one.", "The hull is built from a list of measured and predicted phases of these elements, in the same method. Most of those were relaxed by a learned potential and then loosely by DFT, which in a few left the potential's cell as it was.", "In our tests the cohesive energies of 22 transition metals missed by 0.4 eV per atom on average, and a compound carries its elements' errors in proportion.", "The states at the Fermi level are averaged over about 0.1 eV.", "A label such as Ca1 counts that element's sites, in the structure's order.", "The formation energy is relative to fcc Ca, fcc Pd (ferromagnetic in r²SCAN, unlike the real metal; the moments lower that metal by about 10 meV per Pd atom) and O₂ molecules.", "Our list of phases has no other structure of this formula, so none was compared."], "values": {"formation_energy_eV_per_atom": -1.029, "energy_above_hull_meV_per_atom": 63, "cohesive_energy_eV_per_atom": 3.64, "band_gap_eV": 0.0, "states_at_fermi_level_per_eV_per_atom": 0.36, "unenhanced_sommerfeld_coefficient_mJ_per_K2_per_mol_of_atoms": 0.84, "density_g_per_cm3": 3.33, "volume_Å3_per_atom": 26.01, "magnetic_order": "none", "dimensions_of_bonding": 3, "is_polar": false, "nearest_neighbours_Å": {"Ca–O": 2.39, "Ca–Pd": 2.88}, "neighbours": {"Ca1": "1 O at 2.39 Å and 2 Pd at 2.88 and 2.96 Å", "Ca2": "1 O at 2.54 Å and 3 Pd (1 at 3.01, 1 at 3.10 and 1 at 3.32 Å)", "Ca3": "1 O at 2.42 Å and 3 Pd (1 at 2.89, 1 at 3.08 and 1 at 3.28 Å)", "Pd": "8 Ca at 2.88 to 3.32 Å", "O": "6 Ca (2 at 2.39, 2 at 2.42 and 2 at 2.54 Å) [OCa₆ octahedron]"}, "shortest_distances_of_other_pairs_Å": {"Ca–Ca": 3.38}, "lowest_mixture_of_other_formulas": [{"formula": "Ca5Pd2", "space_group": "C2/c", "share_of_atoms": 0.778, "formation_energy_eV_per_atom": -0.484, "structure_is_from": "the Materials Project"}, {"formula": "CaO", "space_group": "Fm-3m", "share_of_atoms": 0.222, "formation_energy_eV_per_atom": -3.219, "structure_is_from": "the Materials Project"}], "energy_above_that_mixture_meV_per_atom": 63}, "structure": {"cell": {"a": 6.617, "b": 7.466, "c": 11.447, "beta": 124.13}, "sites": [["Ca", "4e", 0.1217, 0.0352, 0.2387], ["Ca", "4e", 0.2158, 0.6999, 0.0595], ["Ca", "4e", 0.3629, 0.161, 0.0578], ["Pd", "4e", 0.288, 0.1038, 0.7519], ["O", "2a", 0, 0, 0]], "relaxed_in": "r²SCAN", "before_relaxation": {"source": "a calculated one from the Alexandria database", "space_group": "P2_1/c", "cell": {"a": 6.639, "b": 7.504, "c": 11.492, "beta": 123.75}, "sites": [["Ca", "4e", 0.1205, 0.034, 0.2385], ["Ca", "4e", 0.2178, 0.6976, 0.0596], ["Ca", "4e", 0.3628, 0.1624, 0.0569], ["Pd", "4e", 0.29, 0.1047, 0.7523], ["O", "2a", 0, 0, 0]]}}, "notes_on_the_results": {"notes": ["The relaxed crystal is itself among the listed phases, one from Alexandria.", "No moments survive from a start with parallel spins."]}, "run_times": {"relaxation_and_ground_state": ["The learned potential PET-MAD, first guess at the structure, which DFT may not use (18 atoms): 14 s on 4 vCPUs (AMD EPYC).", "r²SCAN single point (18 atoms, 24 k-points, spin-polarised): 91 s on 4 vCPUs (Intel Xeon).", "r²SCAN single point, 3 runs (18 atoms): from 12 s (72 k-points, light settings) to 48 s (72 k-points, spin-polarised, light settings) on 16 vCPUs (Intel Xeon), summing to 94 s.", "r²SCAN relaxation (18 atoms, 90 k-points, 5 steps): 14 s on 16 vCPUs (AMD EPYC).", "r²SCAN single point with band energies (18 atoms, 96 k-points, bands at 162 k-points): 42 s on 16 vCPUs (Intel Xeon).", "Together these used 47 vCPU-minutes."]}}